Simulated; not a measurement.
{"material": "amorphous Sn₃₄Zn₂₉Hf₂₃Ga₁₄ oxide", "family": "amorphous oxide semiconductors", "design": {"base": "Sn", "second": "Zn", "second_percent": 29, "third": "Ga", "third_percent": 14, "fourth": "Hf", "fourth_percent": 23}, "nominal_atomic_percent": {"Ga": 5.3, "Hf": 8.71, "O": 62.12, "Sn": 12.88, "Zn": 10.98}, "method": "One cell of this glass, which learned potentials quenched from the melt and DFT then relaxed. One cell's values scatter about the glass's. Springs kept the hot anions from pairing. So fast a quench leaves more disorder than a real glass has, and the composition may really crystallise or unmix. VASP then calculated the cells in r²SCAN+rVV10 at one k-point, without spin. A cell counts as relaxed if no force is over 0.15 eV/Å. A learned potential proposes how the ions follow a strain or a field, and directions in which it slides are pinned. That can leave one cell's modulus a fifth too high. The moduli are Voigt's averages, an upper bound. Neighbours are counted within 1.32 times the cation's usual distance to its three nearest anions, and their means are over the cations. The mean bond length averages each kind of bond's median. The formation energy is from the elements' crystals and molecules, whose runs had their own cutoff and k-meshes, with no correction. The electrons' responses are plain r²SCAN's. ε∞ is from our DFT code, by perturbation theory on a 3×3×3 mesh, with the cells as VASP had relaxed them. The ions' part of κ is VASP's, with Born charges from a finite field at one k-point. The spectrum is VASP's, of independent electrons on a 3×3×3 mesh, with the empty bands raised by HSE06's shift. Tauc's line is fitted where α is 30,000 to 200,000 per cm, and no gap is given where it ends well below the cells' lowest transitions. The index is at 633 nm, from our DFT code's ε∞, with that spectrum's dispersion.", "check_against_measurements": {"summary": "Against measurements on dense films and bulk glasses of oxides and oxynitrides, this method's mean error, and its root-mean-square error in a change, were: density 1% low and 5% (45 cases); Young's modulus 18% low and 21% (29 cases); index 1% high and 3% (34 cases); dielectric constant κ 3% low and 37% (76 cases); Tauc gap 13% low and 23% (31 cases, and 1 with no value). Over amorphous materials of all sorts, they were 1% high and 2% for 50 bond lengths, and 1% high and 13% for 53 coordination numbers. No formation energy or thermal conductivity was compared. Those cases had ε∞ from VASP's finite field at one k-point, so the index and κ with our DFT code's ε∞ haven't been compared with measurements.", "properties": {"density": {"bar": "met", "least_change_taken_as_resolved": "12%"}, "Young's modulus": {"bar": "missed, with an error in a change of 21% (23% among films), against a bar of 11% and 64% for predicting no change", "least_change_taken_as_resolved": "26%"}, "refractive index": {"bar": "missed, with an error in a change of 4.1% among films, against a bar of 3.5% and 19% for predicting no change", "least_change_taken_as_resolved": "7%"}, "dielectric constant κ": {"bar": "missed, with an error in a change of 37% (45% among films), against a bar of 15% and 90% for predicting no change", "least_change_taken_as_resolved": "57%"}, "mean bond length": {"bar": "missed, with an error in a change of 2.7% among films, against a bar of 2% and 22% for predicting no change", "least_change_taken_as_resolved": "4%"}, "mean coordination number": {"bar": "missed, with an error in a change of 13% (15% among films), against a bar of 10% and 69% for predicting no change", "least_change_taken_as_resolved": "17%"}}}, "atoms_in_the_cell": {"Ga": 6, "Hf": 9, "O": 64, "Sn": 13, "Zn": 11}, "density_g_per_cm3": 6.722, "youngs_modulus_gpa": 108.739, "mean_coordination": 5.282, "mean_bond_length_angstrom": 2.033, "formation_energy_ev_per_atom": -2.241, "static_dielectric_constant": 17.192, "refractive_index": 2.042, "bulk_modulus_gpa": 110.851, "shear_modulus_gpa": 40.68, "electronic_dielectric_constant": 4.026, "hse06_gap_between_levels_at_gamma_ev": 3.322, "failures": [], "structure_from_the_learned_potential": {"cubic_cell_side_angstrom": 10.971, "positions_angstrom": {"Ga": [[8.211, 4.532, 3.351], [1.708, 4.853, 2.448], [7.496, 6.361, 8.823], [10.325, 6.312, 8.408], [6.479, 10.47, 8.704], [1.678, 7.945, 3.015]], "Hf": [[7.915, 2.037, 1.615], [3.733, 4.52, 10.537], [8.459, 0.854, 6.605], [7.67, 9.921, 3.081], [3.249, 3.749, 5.26], [8.546, 2.729, 9.558], [3.529, 10.944, 7.295], [3.083, 9.585, 0.684], [5.154, 1.022, 4.435]], "O": [[3.921, 1.923, 6.347], [3.443, 8.88, 2.578], [6.994, 2.069, 10.807], [5.751, 6.859, 8.606], [10.197, 10.589, 6.857], [8.905, 6.028, 2.345], [6.458, 5.264, 3.879], [6.781, 0.83, 2.735], [8.526, 10.696, 4.769], [2.261, 5.385, 6.006], [8.261, 4.804, 9.509], [7.306, 5.664, 6.957], [5.658, 7.591, 5.218], [8.907, 7.405, 8.231], [2.05, 0.631, 8.538], [10.538, 6.254, 10.36], [1.513, 2.397, 0.183], [4.64, 8.513, 10.906], [4.929, 3.452, 9.327], [3.584, 0.964, 3.214], [1.537, 10.855, 1.329], [2.195, 3.919, 8.773], [6.494, 1.359, 6.002], [9.48, 2.412, 5.844], [1.56, 8.073, 1.141], [10.371, 2.37, 8.894], [10.881, 7.485, 5.945], [3.282, 4.797, 3.432], [10.339, 9.558, 9.591], [7.602, 2.925, 7.706], [8.267, 0.707, 8.775], [9.232, 2.855, 3.072], [3.889, 0.469, 0.305], [2.615, 7.821, 4.664], [1.95, 5.178, 0.659], [0.779, 6.25, 3.192], [6.509, 8.415, 2.304], [4.824, 9.609, 8.13], [2.105, 9.402, 7.092], [10.317, 4.782, 7.502], [2.337, 8.86, 9.826], [3.748, 7.254, 7.16], [7.497, 9.85, 7.26], [1.046, 7.028, 8.406], [4.98, 5.539, 0.913], [7.028, 3.764, 1.996], [7.047, 9.892, 10.342], [3.86, 10.534, 5.387], [0.175, 0.565, 3.839], [3.271, 6.313, 9.78], [9.324, 5.094, 4.746], [4.76, 4.349, 6.569], [4.955, 3.033, 4.124], [9.068, 10.077, 1.609], [5.246, 0.96, 8.512], [5.979, 9.995, 4.329], [7.567, 6.959, 10.716], [1.035, 3.092, 2.67], [8.365, 8.074, 4.316], [4.012, 3.124, 1.172], [9.281, 3.689, 0.498], [1.381, 2.953, 5.514], [9.448, 1.315, 0.327], [0.049, 8.781, 3.532]], "Sn": [[4.119, 7.986, 9.039], [8.907, 10.499, 10.524], [10.058, 6.916, 4.193], [5.435, 6.206, 6.68], [1.461, 6.914, 10.497], [2.7, 1.56, 1.606], [1.274, 2.271, 9.211], [8.88, 5.637, 0.363], [10.798, 2.418, 4.347], [5.135, 4.32, 2.55], [4.293, 8.873, 4.368], [1.842, 7.382, 6.497], [5.598, 2.679, 7.461]], "Zn": [[8.711, 4.311, 6.527], [5.147, 1.688, 10.444], [0.976, 9.865, 8.606], [10.911, 10.391, 2.25], [5.991, 7.432, 0.711], [1.094, 4.304, 7.089], [7.188, 8.899, 5.706], [6.889, 7.02, 3.494], [10.809, 2.754, 1.09], [10.561, 10.092, 5.05], [9.38, 9.153, 7.792]]}}, "structure_relaxed_by_dft": {"cubic_cell_side_angstrom": 10.947, "positions_angstrom": {"Ga": [[8.204, 4.504, 3.345], [1.723, 4.839, 2.438], [7.461, 6.33, 8.808], [10.294, 6.297, 8.364], [6.444, 10.437, 8.701], [1.673, 7.924, 2.986]], "Hf": [[7.922, 2.004, 1.624], [3.728, 4.532, 10.521], [8.444, 0.847, 6.616], [7.675, 9.889, 3.116], [3.247, 3.736, 5.242], [8.551, 2.716, 9.553], [3.512, 10.939, 7.268], [3.045, 9.586, 0.654], [5.189, 1.015, 4.404]], "O": [[3.906, 1.934, 6.353], [3.437, 8.866, 2.538], [6.992, 2.028, 10.802], [5.729, 6.865, 8.584], [10.213, 10.555, 6.907], [8.898, 6.016, 2.348], [6.454, 5.239, 3.88], [6.78, 0.838, 2.785], [8.535, 10.653, 4.809], [2.253, 5.385, 5.957], [8.21, 4.768, 9.509], [7.26, 5.609, 6.946], [5.618, 7.562, 5.193], [8.857, 7.367, 8.167], [2.037, 0.639, 8.514], [10.5, 6.247, 10.325], [1.53, 2.422, 0.174], [4.62, 8.534, 10.869], [4.936, 3.465, 9.31], [3.587, 0.95, 3.214], [1.516, 10.861, 1.328], [2.213, 3.933, 8.751], [6.486, 1.356, 5.998], [9.457, 2.39, 5.827], [1.521, 8.076, 1.119], [10.36, 2.347, 8.842], [10.84, 7.479, 5.924], [3.3, 4.805, 3.425], [10.312, 9.495, 9.6], [7.601, 2.888, 7.696], [8.255, 0.69, 8.776], [9.255, 2.827, 3.057], [3.867, 0.487, 0.297], [2.608, 7.827, 4.637], [1.937, 5.183, 0.646], [0.77, 6.223, 3.184], [6.51, 8.416, 2.3], [4.799, 9.592, 8.097], [2.083, 9.4, 7.031], [10.287, 4.742, 7.492], [2.302, 8.858, 9.78], [3.722, 7.238, 7.147], [7.474, 9.822, 7.251], [1.046, 6.997, 8.363], [4.983, 5.551, 0.916], [7.025, 3.734, 1.987], [7.037, 9.829, 10.328], [3.892, 10.519, 5.374], [0.21, 0.528, 3.887], [3.26, 6.318, 9.769], [9.323, 5.064, 4.742], [4.738, 4.339, 6.55], [4.951, 3.024, 4.11], [9.03, 10.124, 1.627], [5.222, 0.96, 8.496], [5.989, 9.956, 4.335], [7.565, 6.959, 10.693], [1.079, 3.054, 2.671], [8.33, 8.047, 4.312], [4.001, 3.138, 1.171], [9.273, 3.678, 0.502], [1.384, 2.934, 5.521], [9.455, 1.327, 0.303], [0.029, 8.748, 3.513]], "Sn": [[4.091, 7.985, 9.013], [8.887, 10.473, 10.512], [10.027, 6.893, 4.171], [5.403, 6.196, 6.665], [1.44, 6.923, 10.448], [2.693, 1.575, 1.618], [1.285, 2.289, 9.185], [8.859, 5.627, 0.367], [10.797, 2.385, 4.353], [5.14, 4.316, 2.54], [4.281, 8.87, 4.33], [1.833, 7.381, 6.462], [5.588, 2.684, 7.455]], "Zn": [[8.684, 4.275, 6.51], [5.132, 1.698, 10.427], [0.885, 9.911, 8.49], [10.891, 10.381, 2.277], [5.992, 7.48, 0.688], [1.096, 4.315, 7.066], [7.152, 8.848, 5.716], [6.847, 6.999, 3.48], [10.805, 2.741, 1.094], [10.576, 10.019, 5.093], [9.316, 9.126, 7.812]]}}, "run_times": ["r²SCAN response to a field in our DFT code, 4 runs (98 to 103 atoms): 32 to 39 s each on one H100."]}